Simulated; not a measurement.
{"formula": "LaAgAl3", "space_group": "Cmcm", "property": "orbital make-up of the electronic states", "method": {"name": "r²SCAN, with Löwdin's projections of the states", "program": "our DFT code", "known_error": "In our tests on 61 crystals, our DFT code and VASP agreed within 0.05 eV on a centre and 1 point on a share nine times in ten, but another choice of orbitals often changes a share by 10 to 60% of itself, and typically moves a centre by 0.1 eV, or by 0.3 for an early metal's d and 0.7 for a metal's p."}, "notes": ["Our DFT code projects the states on free atoms' orbitals, made orthogonal by Löwdin's method, and our own script averages over energy, so counts and shares are approximate.", "A shell's centre is the mean energy of the middle 80% of its filled states, over all its element's atoms, and its marks are the means around their 10% and 90% points. Its count includes its share of the bonds, so a formally empty shell has one too.", "Energies are from the Fermi level, and states are counted down to −12 eV, or −17 for La 5d and Al 3p. A shell may have gaps between its marks, so its centre is a mean and needn't be a level. Weight in a distant band can pull a mark far out, and the centre too.", "Densities of states are of both spins, and are converged to about 5%, except beside narrow peaks and in dips. Those at the Fermi level are averaged over about 0.1 eV, so beside a steep edge they take in its tail.", "The rest of the states lies in shells that aren't named, such as most elements' outer s, or in no orbital, as between the atoms. Most metals' empty p shells aren't projected on, so their neighbours' counts and shares take in part of that weight.", "The d shell of La is wide enough to take in part of the neighbours' states, so its weight in the filled states and at the Fermi level can be too high.", "The f shell of La is empty in the free atom, so its count is mixed in from other states, and its weight in the filled states and at the Fermi level depends much on the projection."], "values": {"filled_shells": {"La 5d": {"electrons_per_atom": 2.3, "centre_eV": -2.0, "lower_mark_eV": -5.9, "upper_mark_eV": -0.3}, "La 4f": {"electrons_per_atom": 0.1, "centre_eV": -1.61, "lower_mark_eV": -5.0, "upper_mark_eV": -0.2}, "Ag 4d": {"electrons_per_atom": 9.7, "centre_eV": -5.8, "lower_mark_eV": -6.4, "upper_mark_eV": -4.8}, "Al 3p": {"electrons_per_atom": 2.2, "centre_eV": -2.96, "lower_mark_eV": -6.8, "upper_mark_eV": -0.7}}, "states_at_the_fermi_level_per_eV_per_atom": 0.34, "mean_states_per_eV_per_atom_in_ranges_from_the_fermi_level": {"−1.5 to 0 eV": 0.48, "−0.3 to 0 eV": 0.37, "0 to 0.3 eV": 0.26, "0 to 1.5 eV": 0.37}, "shares_at_the_fermi_level_percent": {"La 5d": 42, "Al 3p": 40, "La 4f": 4, "Ag 4d": 3, "the rest": 11}, "states_at_the_fermi_level_per_eV_per_atom_of_its_element": {"La 5d": 0.71, "La 4f": 0.065, "Ag 4d": 0.047, "Al 3p": 0.23}}, "structure": {"cell": {"a": 6.308, "b": 10.858, "c": 6.138}, "sites": [["La", "4c", 0, 0.244, 0.25], ["Ag", "4c", 0, 0.8862, 0.25], ["Al", "4c", 0, 0.6518, 0.25], ["Al", "8e", 0.2732, 0, 0]], "relaxed_in": "r²SCAN", "starting_structure": "a calculated one from the Alexandria database"}, "ground_state": {"method": "r²SCAN", "program": "our DFT code", "energy_above_hull_meV_per_atom": 0, "magnetic_order": "none"}, "notes_on_the_results": {"notes": ["Within 1.5 eV of the Fermi level the density of states, per eV and atom and averaged over about 0.1 eV, is highest (0.70) at −1.40 eV. It stays above half of that from −2.83 to −0.03 eV, which reaches beyond those 1.5 eV. Within 1.5 eV of the Fermi level it is lowest (0.22) at +0.30 eV."]}, "run_times": {"this_property": ["Our DFT code, r²SCAN single point with density of states (10 atoms, 294 k-points, 1,584-point k-mesh for the density of states): 20 s on 16 vCPUs (AMD EPYC)."]}}